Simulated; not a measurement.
{"formula": "C14H20MnN2O14", "space_group": "P-1", "property": "magnetocrystalline anisotropy and orbital moments", "method": {"name": "r²SCAN with spin–orbit coupling, in the projected form, by second variation", "program": "dft", "known_error": "On insulators with first-row d³ or high-spin d⁵ ions in our tests, it missed the measured anisotropy by up to 0.35 meV per magnetic atom. On eight of those in the DFT code, second variation missed by up to 0.13 meV, which was half of that crystal's measured value, and gave the wrong sign for one with a tiny anisotropy. r²SCAN has no unique form for spins that can tilt. On 60 random magnets with small cells, in the DFT code but with older PAW data and coarser k-meshes, the spin–orbit part in its multicollinear form, which we trust less, differed from the projected form's by a median of 21%, and had the other sign for 6. In the projected form, second variation came within 10% of self-consistent runs for 56 of the 58 of those that had both."}, "notes": ["These values belong to the calculated collinear order, which may well not be the real one, and another order would have others.", "The anisotropy is for 0 K, and includes the dipolar energy.", "The remaining notes are on the crystal's structure and ground state.", "In our tests on oxides of divalent Mn or Ni, the gap in r²SCAN with a U was mostly too narrow, by up to 1.8 eV.", "r²SCAN+U+rVV10 can choose the wrong magnetic order, or give one to a crystal that really has none."], "caution": "Some of these results are doubtful; see the notes after them.", "structure": {"cell": {"a": 7.229, "b": 7.186, "c": 10.471, "alpha": 90.79, "beta": 92.1, "gamma": 120.85}, "sites": [["N", "2i", 0.2196, 0.6873, 0.3038], ["H", "2i", 0.0824, 0.3105, 0.8261], ["H", "2i", 0.139, 0.8677, 0.8185], ["H", "2i", 0.1361, 0.2087, 0.5323], ["H", "2i", 0.1583, 0.7168, 0.5509], ["H", "2i", 0.2619, 0.4448, 0.9334], ["H", "2i", 0.2764, 0.8335, 0.9298], ["H", "2i", 0.392, 0.2646, 0.7147], ["H", "2i", 0.4168, 0.7788, 0.7304], ["H", "2i", 0.4959, 0.77, 0.047], ["H", "2i", 0.4472, 0.2328, 0.0935], ["Mn", "1a", 0, 0, 0], ["C", "2i", 0.1842, 0.1792, 0.2821], ["C", "2i", 0.2904, 0.2253, 0.5153], ["C", "2i", 0.3115, 0.7311, 0.5335], ["C", "2i", 0.3438, 0.2137, 0.3897], ["C", "2i", 0.3695, 0.7194, 0.4099], ["C", "2i", 0.433, 0.2581, 0.6169], ["C", "2i", 0.4577, 0.7661, 0.6336], ["O", "2i", 0.0275, 0.1986, 0.3077], ["O", "2i", 0.05, 0.6804, 0.3279], ["O", "2i", 0.1665, 0.2968, 0.8962], ["O", "2i", 0.2184, 0.1303, 0.1712], ["O", "2i", 0.2212, 0.9268, 0.9022], ["O", "2i", 0.2658, 0.6695, 0.195], ["O", "2i", 0.43, 0.7111, 0.9626]], "relaxed_in": "r²SCAN+U+rVV10 (U = 1.7 eV on Mn)", "starting_structure": "a measured one from the Crystallography Open Database"}, "values": {"anisotropy_constant_MJ_per_m3": 0.001, "anisotropy_energy_meV_per_magnetic_atom": 0.003, "easy_axis": "[1 0.75 0.03]", "hard_axis": "[−0.37 1 0.67]", "direction_is_clear_of_the_known_error": false, "spin_magnetisation_T": 0.12}, "ground_state": {"method": "r²SCAN+U+rVV10", "program": "dft", "energy_above_hull_meV_per_atom": 263, "magnetic_order": "ferromagnetic", "kind_of_order_is_decided_in_this_method": false}, "notes_on_the_results": {"notes": ["Spin–orbit coupling is added to the collinear state by second variation. In r²SCAN the spin moments within atomic spheres are Mn 4.27 μB. This calculation leaves out the U, so its moments and gap differ from the ground state's. Without spin–orbit coupling, and on a rough k-mesh, the gap is about 0.7 eV.", "The easiest direction comes out as [1 0.75 0.03]. Spins along [0.36 −0.92 1] cost 0.0030 meV per magnetic atom more, and along [−0.37 1 0.67], the hardest, 0.0108. The barrier between the first two is K = 0.0010 MJ/m³. K is less than semilocal functionals usually miss by in an insulator, so which direction is easier isn't settled.", "In meV per magnetic atom, the energy along [0.36 −0.92 1] less that along [1 0.75 0.03] is made of −0.0036 from spin–orbit coupling in second variation and +0.0067 from the dipolar fields between the atoms (without a sample's shape). Half the change in each element's spin–orbit energy is N +0.0000, H +0.0000, Mn −0.0019, C +0.0000, O −0.0018. That splits what two elements cause together equally between them, and would add up to the first part if second order were exact.", "Orbital moments projected on orthogonalised (Löwdin) atomic orbitals are all under 0.002 μB.", "The anisotropy field 2|K|/M would be 0.0211 T and the hardness 0.29, but no field, magnetic hardness or energy product is given as a value, since K's sign isn't settled.", "The dipolar part is summed over the spin density of the run without spin–orbit coupling. It leaves out each atom's field on itself, taking an atom to be all the points that lie nearest to it. With touching spheres as the atoms, it would be +0.0089 meV per magnetic atom, in place of +0.0067.", "In its projected form, r²SCAN sees the spin density only along the direction that is being tested, so a tilt of the spins away from that direction has no exchange field.", "The finest k-mesh has 384 points, with a smearing of 0.05 eV. The directions are compared by their free energies at that smearing. The PAW data and the cutoff, of 594 eV, are the defaults of the DFT code.", "The remaining notes are on the crystal's structure and ground state.", "Its volume ends 7% smaller than in the measured structure from which it began. The calculation leaves out thermal and zero-point expansion.", "The magnetic order is undecided, since the lowest states are too close to rank with confidence. The spins lie 7.1 Å or more apart and hardly couple, so they would be paramagnetic at all but the lowest temperatures."]}, "run_times": {"this_property": ["r²SCAN single point, 2 runs (51 atoms, spin-polarised): 45 s (24 k-points) and 69 s (48 k-points) on 8 vCPUs (Intel Xeon).", "NumPy and SciPy, dipolar sum over the spin density: 63 s on 8 vCPUs (Intel Xeon).", "r²SCAN single point with force-theorem magnetic anisotropy, continued from the converged state (51 atoms, 48 k-points, 384-point k-mesh for the non-self-consistent bands, spin-polarised): 11 min on 8 vCPUs (Intel Xeon).", "Together these used 1.9 vCPU-hours."]}}